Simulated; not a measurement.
{"formula": "CuGa5O8", "space_group": "F-43m", "property": "dielectric response", "method": {"name": "r²SCAN perturbation theory, at 0 K", "program": "dft", "known_error": "In our tests against measurements, in r²SCAN, electronic permittivities were typically 5% off (81 crystals)."}, "notes": ["HSE06, or a U, can also open a gap in a crystal that is really a metal, and an insulator's response then doesn't apply to it.", "The remaining notes are on the crystal's structure and ground state.", "r²SCAN binds monovalent Cu in oxides too weakly against divalent Cu and the metal, by about 0.1 eV for each Cu atom in our test against measurement. So it makes Cu₂O unstable against CuO and Cu, though the real one is stable.", "r²SCAN puts Cu's and Ag's filled d levels too high, so such a compound's gap is typically 0.8 to 1.5 eV too narrow, and can close."], "caution": "Some of these results are doubtful; see the notes after them.", "structure": {"cell": {"a": 8.326}, "sites": [["Cu", "4a", 0, 0, 0], ["Ga", "4c", 0.25, 0.25, 0.25], ["Ga", "16e", 0.6284, 0.6284, 0.6284], ["O", "16e", 0.3833, 0.3833, 0.3833], ["O", "16e", 0.862, 0.862, 0.862]], "relaxed_in": "r²SCAN", "starting_structure": "a calculated one from the Alexandria database"}, "values": {"static_permittivity": null, "electronic_permittivity": null, "ionic_permittivity": null, "refractive_index": null, "principal_refractive_indices": null, "birefringence": null, "reflectance_below_the_gap": null, "electronic_polarisability_Å3_per_formula_unit": null, "static_permittivity_tensor": null, "electronic_permittivity_tensor": null, "born_charges_e": null, "infrared_active_frequencies_cm-1": null, "permittivity_that_each_adds": null, "other_optical_frequencies_cm-1": null, "highest_polar_longitudinal_frequency_cm-1": null}, "ground_state": {"method": "r²SCAN", "program": "dft", "energy_above_hull_meV_per_atom": 82, "magnetic_order": "none"}, "notes_on_the_results": {"notes": ["No permittivity is given. In r²SCAN the crystal has no gap, so it screens a steady field completely.", "The crystal has no gap in r²SCAN, and a separate run found one of 0.34 eV in HSE06."]}}